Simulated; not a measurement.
{"formula": "HgC2NH8Br3", "space_group": "P2_1/m", "property": "effective masses", "method": {"name": "r²SCAN+rVV10 without spin–orbit coupling or phonons, as the bare bands' conductivity masses, averaged over each edge's carriers at 300 K", "program": "The DFT code and BoltzTraP2 26.3.1"}, "notes": ["A carrier's mass is the harmonic mean over directions.", "The distance to the next band is the least at one k-point, among the states within 0.1 eV of the edge.", "Spin–orbit coupling on its heavy atoms can change the masses markedly.", "Coordinates of k are in the reciprocal axes of the conventional cell.", "The remaining notes are on the crystal's structure and ground state.", "In a crystal of molecules, the gap in r²SCAN+rVV10 was typically 35 to 45% narrower than by G₀W₀ in our tests."], "caution": "Some of these results are doubtful; see the notes after them.", "values": {"electron_mass_mₑ": 1.0, "electron_masses_by_direction_mₑ": {"along b": 0.82, "at 15° from c": 0.99, "at 15° from the normal to the bc plane": 1.4}, "electron_density_of_states_mass_mₑ": 1.0, "effective_density_of_conduction_states_at_300_K_per_cm3": 2.5e+19, "conduction_bottom_at": "Γ", "distance_to_the_next_conduction_band_eV": 0.15, "hole_mass_mₑ": 13, "hole_masses_by_direction_mₑ": {"at 2° from the normal to the bc plane": 7.8, "along b": 14, "at 2° from c": 30}, "hole_density_of_states_mass_mₑ": 15, "effective_density_of_valence_states_at_300_K_per_cm3": 1.4e+21, "valence_top_at": "near k = (0, 0.4, 0.5)", "distance_to_the_next_valence_band_eV": 0.0}, "structure": {"cell": {"a": 6.727, "b": 6.365, "c": 10.047, "beta": 96.15}, "sites": [["N", "2e", 0.0887, 0.25, 0.2091], ["H", "2e", 0.2215, 0.25, 0.1672], ["H", "2e", 0.9657, 0.25, 0.5305], ["H", "4f", 0.0114, 0.1178, 0.1743], ["H", "4f", 0.1573, 0.6108, 0.6065], ["H", "4f", 0.2169, 0.1112, 0.3858], ["Hg", "2e", 0.4357, 0.25, 0.8633], ["C", "2e", 0.1267, 0.25, 0.3585], ["C", "2e", 0.9328, 0.25, 0.4217], ["Br", "2e", 0.0341, 0.25, 0.8686], ["Br", "2e", 0.5164, 0.25, 0.6276], ["Br", "2e", 0.5647, 0.25, 0.1145]], "relaxed_in": "r²SCAN+rVV10", "starting_structure": "a calculated one from the Materials Project"}, "ground_state": {"method": "r²SCAN+rVV10", "program": "dft", "energy_above_hull_meV_per_atom": 30, "magnetic_order": "none"}, "notes_on_the_results": {"on_the_method": {"known_error": "We have no test on crystals of molecules or on bands as narrow as its holes', whose masses depend strongly on the functional, and whose real carriers often hop as small polarons."}}, "run_times": {"this_property": ["r²SCAN+rVV10 single point with band energies, 6 runs (30 atoms, 24 k-points): from 6 s (bands at 1 k-point) to 60 s (bands at 320 k-points) on 16 vCPUs, summing to 2.1 min.", "BoltzTraP2, band interpolation and Boltzmann transport (30 atoms, 10 bands, 530 irreducible k-points): 6 s on 4 vCPUs (AMD EPYC).", "Together these used 34 vCPU-minutes."]}}